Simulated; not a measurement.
{"formula": "Na2SrPuSe4", "space_group": "P2/m", "property": "magnetic ground state among collinear orders", "method": {"name": "r²SCAN+rVV10", "program": "dft", "known_error": "On compounds of Ce, Yb and the actinides in our tests, it told rightly whether a magnet has a net moment or is an antiferromagnet in 29 of 41, and gave moments to 30 of 43 that have no magnetic order."}, "notes": ["The moments are spins alone, and a site's is that within a sphere whose radius is about 0.4 of its atom's shortest bond.", "A label such as Se1 counts that element's sites, in the structure's order.", "The values with spin–orbit coupling rest on a further run, with no atom moved and the spins started along c. All the others leave it out. A small change in an actinide's spin doesn't show that the coupling matters little.", "A partly filled 5f shell has several states in r²SCAN, and a calculation can end in one that is up to 0.1 eV per atom above the lowest, with another gap and another ranking of the magnetic orders.", "The moments on plutonium are the spins alone, without the orbital moment, which opposes the spin and is usually as large or larger. The real moments on plutonium, and their order, may be quite different, or they may vanish. With five 5f electrons plutonium's real moment is about 1 μB at most, and with six it is zero, so a larger spin here doesn't mean a larger real moment.", "r²SCAN puts the filled 5f levels of plutonium too high and the empty ones too low, so the real gap may be much wider than r²SCAN's.", "With spin–orbit coupling a gap in r²SCAN+rVV10 is usually too narrow, so it needn't be nearer the real one than the gap without."], "caution": "Some of these results are doubtful; see the notes after them.", "structure": {"cell": {"a": 7.235, "b": 4.269, "c": 7.41, "beta": 109.55}, "sites": [["Na", "1a", 0, 0, 0], ["Na", "1f", 0, 0.5, 0.5], ["Sr", "1e", 0.5, 0.5, 0], ["Pu", "1g", 0.5, 0, 0.5], ["Se", "2m", 0.2607, 0, 0.7287], ["Se", "2n", 0.2661, 0.5, 0.2741]], "relaxed_in": "r²SCAN+rVV10", "starting_structure": "a calculated one from the Alexandria database"}, "values": {"magnetic_order": "antiferromagnetic", "kind_of_order_is_decided_in_this_method": true, "net_moment_μB_per_formula_unit": 0.0, "site_moments_μB": {"Pu": [4.23, -4.23], "Se1": [0.09, -0.09], "Se2": [0.08, -0.08]}, "with_spin_orbit": {"sizes_of_spin_moments_μB": {"Pu": 4.01}}, "without_it_on_the_same_k_points": {"sizes_of_spin_moments_μB": {"Pu": 4.23}}, "list_of_orders": [{"order": "the ground state's order (spins opposed in none of the Pu–Pu pairs at 4.27 Å, all at 7.23 Å and none at 7.41 Å)", "energy_meV_per_magnetic_atom": -1.7}, {"order": "spins opposed in none of the Pu–Pu pairs at 4.27 Å, none at 7.23 Å and all at 7.41 Å", "energy_meV_per_magnetic_atom": -0.8}, {"order": "spins opposed in none of the Pu–Pu pairs at 4.27 Å, all at 7.23 Å and all at 7.41 Å", "energy_meV_per_magnetic_atom": -0.7}, {"order": "parallel spins", "energy_meV_per_magnetic_atom": 0}, {"order": "spins opposed in all of the Pu–Pu pairs at 4.27 Å, none at 7.23 Å and none at 7.41 Å", "energy_meV_per_magnetic_atom": 1.0}]}, "ground_state": {"method": "r²SCAN+rVV10", "program": "dft", "energy_above_hull_meV_per_atom": 33}, "notes_on_the_results": {"notes": ["By their coarse meshes of k-points, the list's energies can be several meV off.", "Spins are parallel out to 4.27 Å, and opposed in all of the Pu–Pu pairs at 7.23 Å and in none at 7.41 Å. The spins form alternating (100) layers, 6.8 Å apart.", "This is the lowest state found from eight collinear starts. The list's distances and energies, per Pu, are from rougher runs with fewer k-points, on the structure relaxed from parallel spins. With the full k-points, and relaxed only where that promised a gain, this state lies 1.6 meV per Pu below parallel spins. Relaxing this order promised next to no gain, so its structure is the one to which the parallel start relaxed. The list leaves out further states, from +1.5 up.", "A run with spin–orbit coupling can settle in several states, so it was started both afresh and from the saved density of a run without the coupling. The start from the density gives the values with the coupling, since it ended 116 meV per Pu atom below the fresh start, which had a gap of 0.22 eV. These starts can't rule out a still lower state. Each run that read the density was on the DFT code, and its time includes a repeat of the run that saved it."]}}